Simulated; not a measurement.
{"formula": "BaIn4", "space_group": "I4/mmm", "property": "plasma frequency and Fermi velocity", "method": {"name": "r²SCAN", "program": "The DFT code and BoltzTraP2 26.3.1", "known_error": "In our tests on 28 metals, its plasma frequencies missed the measured ones by 13% in the median and were mostly too high, most of all in the magnets Fe and FeSn, at 1.7 and 2.6 times the measured."}, "caution": "Some of these results are doubtful; see the notes after them.", "values": {"plasma_frequency_eV": null, "rms_fermi_velocity_1e5_m_per_s": null, "resistivity_times_mean_free_path_1e-16_ohm_m2": null}, "structure": {"cell": {"a": 5.005, "c": 12.104}, "sites": [["Ba", "2a", 0, 0, 0], ["In", "4d", 0, 0.5, 0.25], ["In", "4e", 0, 0, 0.3828]], "relaxed_in": "r²SCAN", "starting_structure": "a calculated one from the Materials Project"}, "ground_state": {"method": "r²SCAN", "program": "dft", "energy_above_hull_meV_per_atom": 0, "magnetic_order": "none"}, "notes_on_the_results": {"notes": ["BoltzTraP2 interpolated the bands from 2208 irreducible k-points. The sums over the Fermi surface are at 300 K, without spin–orbit coupling. The plasma frequency is Drude's, unscreened. All electrons are taken to have one mean free path λ, which isn't calculated. Correlations that make electrons heavier are left out. The figures below failed a check, so they are only a guide, and aren't given as values.", "The plasma frequency is 4.03 eV in the ab plane and 2.56 along c, with a root mean square of 3.61. The root-mean-square velocity is 8.42 × 10⁵ m/s.", "The resistivity times λ is 28.1 × 10⁻¹⁶ Ω m² in the ab plane and 58.8 along c, with a harmonic mean of 34.1.", "These figures aren't quite converged: between the two densest k-meshes that were used, the lowest, the middle and the highest plasma frequency differ by 0.01, 0.26 and 0.26 eV, and their root mean square by 5%.", "These figures fail our check of the slopes at some points, where the interpolated ones are about 7% too shallow.", "The remaining notes are on the crystal's structure and ground state.", "Learned potentials relaxed some other structures of this formula and put them higher, and DFT didn't calculate them, so one may still be lower."]}, "run_times": {"this_property": ["r²SCAN single point with band energies, 2 runs (5 atoms, 288 k-points): 5 s (bands at 60 k-points) and 8 s (bands at 153 k-points) on 4 vCPUs (AMD EPYC).", "r²SCAN single point with band energies, 7 runs (5 atoms, 288 k-points): from 4 s (bands at 320 k-points) to 22 s (bands at 2,208 k-points) on 16 vCPUs (AMD EPYC), summing to 57 s.", "BoltzTraP2, band interpolation and Boltzmann transport, 5 runs (5 atoms, 3 bands): from 6 s (60 irreducible k-points) to 28 s (2,208 irreducible k-points) on 4 vCPUs (Intel Xeon), summing to 57 s.", "Together these used 20 vCPU-minutes."]}}